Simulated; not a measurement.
{"formula": "K2AuAsS4", "space_group": "P2_1/m", "property": "lattice thermal conductivity", "of": {"temperature_K": 300}, "method": {"name": "the phonons' Boltzmann equation with three-phonon, four-phonon and isotope scattering, and wave-like tunnelling between branches, on forces from r²SCAN+rVV10", "program": "The DFT code, phono3py 4.13 and FourPhonon 1.3, with our own scripts for the force constants", "known_error": "In our tests near 300 K, some in PBEsol, crystals that were too anharmonic for this method or had imaginary modes came out at 0.3 to 4 times the measured value."}, "notes": ["The crystal is taken as perfectly ordered, and any mixing of its elements on one kind of site, as in a solid solution, would usually lower the conductivity, and greatly if their masses differ widely.", "An element's sites are numbered in the order in which the structure lists them.", "Wavevectors q are in the reciprocal axes of the conventional cell.", "The values leave out spin–orbit coupling."], "caution": "Some of these results are doubtful; see the notes after them.", "values": {"conductivity_W_per_m_K": null}, "structure": {"cell": {"a": 6.48, "b": 6.84, "c": 9.457, "beta": 91.64}, "sites": [["K", "2e", 0.1971, 0.25, 0.5352], ["K", "2e", 0.5486, 0.25, 0.1622], ["Au", "2a", 0, 0, 0], ["As", "2e", 0.7183, 0.25, 0.7195], ["S", "2e", 0.4368, 0.25, 0.8319], ["S", "2e", 0.6894, 0.25, 0.4935], ["S", "4f", 0.0985, 0.0159, 0.2349]], "relaxed_in": "r²SCAN+rVV10", "starting_structure": "a calculated one from the Materials Project"}, "ground_state": {"method": "r²SCAN+rVV10", "program": "dft", "energy_above_hull_meV_per_atom": 0, "magnetic_order": "none"}, "notes_on_the_results": {"notes": ["The conductivity isn't settled, since at 300 K the calculated widths of its phonons are on average 13.8% of their frequencies, and we trust this perturbation theory only up to 8%. The fitted force constants give no imaginary phonon.", "The solution itself came to 0.40 W/(m K), as a mean over directions. That and the figures below may be far off, and count as no values. In our tests, crystals that were too anharmonic mostly came out at 0.4 to 0.9 times their measured conductivities, but CuI at 4 times. The force constants were fitted to the forces in 86 randomly displaced supercells, with Born charges found by perturbation theory with r²SCAN.", "By direction, the solution came to 0.36 W/(m K) along a, 0.40 along b and 0.44 along c, and its principal values are 0.30, 0.40 and 0.51. The lowest lies 31° from a.", "The heat capacity is 1.45 MJ/(m³ K). In displacements as large as classical thermal motion's, the cubic forces are 21% of the harmonic ones. The strongest bonds set that figure, which says little of a loosely held atom. Over all the modes, most of which carry little heat, the phonons' widths are on average 13.8% of their frequencies. Four-phonon collisions make 32% of the scattering of those that carry the heat.", "Half of the heat is carried by phonons below 24 cm⁻¹, and nine tenths below 215, in a spectrum that reaches 467 and whose widest gap runs from 222 to 328. Half is carried by free paths of over 4.6 nm, in modes that hold 0.58% of the heat capacity. Half is carried by phonons that are faster than 1.5 km/s, and half by those that live longer than 2.8 ps. These medians follow whichever modes still carry the heat, so more scattering can raise them.", "By frequency, in steps of 50 cm⁻¹ from zero, the shares of the heat are 73, 9, 5, 4, 1, 0, 1, 3 and 4%, with 2% above 450. By branch, counted from the lowest at each wavevector, the first 6 carry 20, 29, 13, 4, 3 and 2%, and the other 42 together 29%.", "These are the 8 modes with the largest shares of the heat on this mesh of 405 wavevectors, each with its number of equivalent wavevectors, its frequency, speed and lifetime, and their joint share: branch 2 at q = (1/9, 0, 0), ×2, 10 cm⁻¹, 2.4 km/s, 36 ps, 8.2%; branch 2 at q = (0, 1/9, 0), ×2, 9 cm⁻¹, 1.6 km/s, 43 ps, 4.0%; branch 1 at q = (0, 0, 1/5), ×2, 9 cm⁻¹, 1.5 km/s, 34 ps, 4.0%; branch 3 at q = (1/9, 0, 0), ×2, 17 cm⁻¹, 2.7 km/s, 12 ps, 3.6%; branch 2 at q = (0, 0, 1/5), ×2, 11 cm⁻¹, 1.5 km/s, 24 ps, 2.8%; branch 3 at q = (0, 0, 1/5), ×2, 25 cm⁻¹, 3.1 km/s, 4.8 ps, 2.3%; branch 1 at q = (1/9, 1/9, 0), ×4, 13 cm⁻¹, 1.9 km/s, 8.8 ps, 2.1%; branch 2 at q = (1/9, 1/9, 0), ×4, 16 cm⁻¹, 1.9 km/s, 8.4 ps, 2.0%. The modes nearest Γ also stand for the longer waves that the mesh misses, so their shares, and those of the lowest frequencies, depend on the mesh. The four-phonon rates are sampled at random, so the lifetime and share of a mode that is scattered mostly that way can be far off.", "It would be 35% higher without four-phonon scattering, 1% higher with one isotope of each element, and the same by relaxation times, which treat every collision as resisting the flow. Tunnelling between modes gives 46% of it, or 0.19 W/(m K), which is left out of the shares of the heat above. Our own correction for the longest sound waves, which phono3py's mesh samples poorly, gives 9% of the conductivity. In grains of 100 nm, whose walls scatter every phonon, it is 0.37 W/(m K), or 92% as much. That includes 0.19 W/(m K) of tunnelling, which was calculated again with the walls' scattering added to the modes' widths. Of the heat in those grains, tunnelling aside, half is carried below 28 cm⁻¹ and nine tenths below 383, and the lowest three branches carry 56%. With tunnelling, the conductivity within such a grain is 0.32 W/(m K) along a, 0.38 along b and 0.40 along c. Tunnelling isn't calculated again for the mean values without four-phonon scattering and with one isotope of each element, but is held at 0.19 W/(m K).", "By the fitted force constants, the lowest optical mode at Γ is 24 cm⁻¹, with 59% of its kinetic energy on Au and 34% on S (17% on S3); and the lowest mode of the waves that double the cell, at q = (1/2, 0, 0), is 18 cm⁻¹, with 75% of its kinetic energy on Au and 21% on S (20% on S3). Under 40 cm⁻¹ the fit can be off by tens of cm⁻¹, and can hide a weak instability. A mode can be low because its atoms are heavy, so these shares needn't show which atom is held most loosely.", "At 300 K its phonons are strongly damped. Heat then also shifts their frequencies, which is left out, and can change the value by a third or more.", "A separate calculation of its harmonic spectrum, by frozen waves, found no imaginary mode at its own wavevectors.", "The remaining notes are on the crystal's structure and ground state.", "At its size, the gap in r²SCAN+rVV10 is typically 20 to 40% too narrow, by our tests, and can be under half the real one."]}, "run_times": {"this_property": ["Drawing of randomly displaced supercells: 2 s on 4 vCPUs (Intel Xeon).", "r²SCAN+rVV10 single point, 90 runs: from 11 s (64 atoms, 4 k-points) to 45 s (80 atoms, 12 k-points) on 16 vCPUs (AMD EPYC), summing to 29 min.", "r²SCAN DFPT permittivity and Born charges with their ground state (16 atoms, 60 k-points, further k-points of its own for the field's response): 99 s on 16 vCPUs (AMD EPYC).", "phono3py and FourPhonon, phonon Boltzmann transport with three-phonon scattering and randomly sampled four-phonon processes, after a fit of force constants to given forces (16 atoms, 405 three-phonon q-points): 3.5 min on 16 vCPUs (AMD EPYC).", "Together these used 9.2 vCPU-hours."]}}